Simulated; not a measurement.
{"formula": "Ba2MgRe2N6", "space_group": "R-3m", "property": "spin–orbit splittings at the band edges", "method": {"name": "r²SCAN with spin–orbit coupling", "program": "dft", "known_error": "In our tests on 11 semiconductors with no atom heavier than tellurium, r²SCAN's split-off energies were typically 5% under the measured ones (in Carrier and Wei, arXiv:cond-mat/0403409), while its gaps are usually too narrow, and its spin splittings have had only one test against measurement (Sakano et al., arXiv:1205.3005)."}, "notes": ["The bands, and so the gap, were made self-consistent with spin–orbit coupling, with no atom moved.", "The crystal has an inversion, which with time reversal keeps every level twofold, so no band's spins are split.", "Coordinates of k are in the reciprocal axes of the conventional cell.", "The remaining notes are on the crystal's structure and ground state.", "The gap in r²SCAN is typically 20 to 30% too narrow, by our tests."], "structure": {"cell": {"a": 6.04, "c": 18.353}, "sites": [["Ba", "6c", 0, 0, 0.2393], ["Mg", "3a", 0, 0, 0], ["Re", "6c", 0, 0, 0.4284], ["N", "18h", 0.1641, 0.8359, 0.5954]], "relaxed_in": "r²SCAN", "starting_structure": "a calculated one from the Alexandria database"}, "values": {"r²SCAN_gap_without_the_coupling_eV": 1.75, "r²SCAN_gap_with_the_coupling_eV": 1.73, "valence_top_at": "Γ", "conduction_bottom_at": "zone-boundary point k = (0.5, 0, 0.5)", "valence_spin_splitting_meV": 0, "valence_spin_splitting_coefficient_α_eV_Å": 0, "conduction_spin_splitting_meV": 0, "conduction_spin_splitting_coefficient_α_eV_Å": 0}, "ground_state": {"method": "r²SCAN", "program": "dft", "energy_above_hull_meV_per_atom": 33, "magnetic_order": "none"}, "notes_on_the_results": {"notes": ["Without the coupling, neither edge is a threefold level that lies clear of the other bands, so no split-off energy is given."]}, "run_times": {"this_property": ["r²SCAN+SOC single point with band energies (11 atoms, 4×4×4 k-mesh, with a search for the band edges over many further k-points): 4 s on 16 vCPUs (AMD EPYC)."]}}